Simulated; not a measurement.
{"formula": "Sn2TeS3", "space_group": "C2/m", "property": "point defect", "of": {"defect": "Te vacancy"}, "method": {"name": "HSE06 supercell at one k-point, with the atoms held where r²SCAN+rVV10 left them after a search in PBEsol, and corrected for its size", "program": "VASP 6.6.1, with our DFT code for the band gap and the permittivities, and pydefect 0.10.1 for the correction", "known_error": "Seven anion vacancies' levels were 0.5 eV from measured ones on average."}, "notes": ["Charges from +2 to 0 were calculated, in a supercell of 48 atoms whose images lie 11.8 Å apart. There, at one mean-value k-point, away from Γ, VASP relaxed six defect structures with PBEsol, and then, with r²SCAN+rVV10, the best at each charge that the defect held. A relaxation stops, often at its first step in the second functional, once it is predicted to gain under 4 meV more in the first or 8 meV in the second, and that gain is counted. One that runs out of steps may have up to 50 meV left. The size correction (after Kumagai and Oba) uses a static permittivity of 8 to 20 by axis.", "The remaining notes are on the crystal's structure and ground state.", "Without spin–orbit coupling, a narrow gap in r²SCAN+rVV10 of a compound of Sb, Te, Hg or Tl can be too wide as well as too narrow."], "caution": "Some of these results are doubtful; see the notes after them.", "values": {"host_band_gap_eV": 1.06, "stable_charges": null, "transition_levels": [{"charges": "+2/+1", "above_valence_band_eV": null, "below_conduction_band_eV": null}, {"charges": "+1/0", "above_valence_band_eV": null, "below_conduction_band_eV": null}]}, "structure": {"cell": {"a": 12.514, "b": 7.539, "c": 9.026, "beta": 133.59}, "sites": [["Sn", "4g", 0, 0.2456, 0], ["Sn", "4i", 0.2509, 0, 0.4963], ["Te", "4i", 0.4339, 0, 0.1658], ["S", "4i", 0.0287, 0, 0.8306], ["S", "8j", 0.2196, 0.2469, 0.6673]], "relaxed_in": "r²SCAN+rVV10", "starting_structure": "a calculated one from the Open Quantum Materials Database"}, "ground_state": {"method": "r²SCAN+rVV10", "program": "our DFT code", "energy_above_hull_meV_per_atom": 40, "magnetic_order": "none"}, "notes_on_the_results": {"notes": ["VASP then ran HSE06 on two of the defect's structures and on the perfect cell, with the atoms held. Those are the states that were stable in r²SCAN or might become so, and the hybrid hasn't tested any other charge. The valence-band top is the perfect cell's highest level, moved by r²SCAN's step from its k-point to the true top, and the gap of 1.1 eV is HSE06's by our DFT code. These values leave out spin–orbit coupling, which hardly changes the ground state's gap.", "As the Fermi level rises through the gap, the defect's charge seems to go from +2 to +1, then 0. (+2/+1) isn't settled: at a charge of +1, not every starting structure settled in the search for a distortion that traps its electron. (+1/0) isn't settled: at a charge of +1, not every starting structure settled in the search for a distortion that traps its electron. It isn't known whether the defect can turn negative.", "Counting from the valence-band top, the study from r²SCAN+rVV10's energies, in the same gap, has (+2/+1) not settled; (+1/0) not settled. Not all of that study's levels are settled.", "At a charge of +2, its 3 nearest Sn (at first 2.88 Å away) move about 0.3 Å outwards.", "In HSE06 some of the charge is in a band at a charge of +1, so that state is left out.", "These further numbers aren't settled. A state at a charge of +1 isn't counted, since some of the charge is in a band. If it is counted, then by HSE06's own states, at +2 and +1, (+2/+1) lies 0.27 eV below the conduction-band bottom. The energy of so spread an electron depends on the cell. At its one k-point, the perfect crystal's lowest empty level lies 0.05 eV above the conduction-band bottom, and the electron gains up to 0.11 eV by exchange with itself.", "The study in r²SCAN has these doubts, which the hybrid hasn't tested. With the Fermi level at the conduction-band bottom, S on Te's site and a distant vacancy of S together cost 0.7 eV less, so there this vacancy may turn into such a pair.", "The remaining notes are on the crystal's structure and ground state.", "The crystal's relaxation moved far from the starting structure.", "The crystal's relaxation began in space group P-1 with 12 atoms in the primitive cell, and ended within 0.03 Å of the higher symmetry of space group C2/m."]}, "run_times": {"this_property": ["Our DFT code, r²SCAN single point (12 atoms, 36 k-points): 10 s on 4 vCPUs (AMD EPYC).", "Our DFT code, r²SCAN single point (12 atoms, 5×5×5 k-mesh): 8 s on 16 vCPUs (AMD EPYC).", "Our DFT code, r²SCAN single point with band energies, 2 runs (12 atoms, 80 k-points): 12 s (bands at 53 k-points) and 18 s (bands at 247 k-points) on 16 vCPUs (AMD EPYC).", "Our DFT code, r²SCAN single point with band energies (12 atoms, 4×4×4 k-mesh, bands at 4 k-points): 14 s on 4 vCPUs (AMD EPYC).", "Our DFT code, HSE06 single point with band energies (12 atoms, 4×4×4 k-mesh, bands at 4 k-points): 2.6 min on 32 vCPUs (Intel Xeon).", "Our DFT code, r²SCAN DFPT Γ-point phonons, permittivity and Born charges with their ground state (12 atoms, 80 k-points, further k-points of its own for the field's response): 73 s on 16 vCPUs (AMD EPYC).", "pydefect, finite-size charge corrections, 6 runs: 2 to 4 s each on 4 vCPUs, summing to 16 s.", "Its runs, timed or not, include those on the perfect crystal, and the semilocal search for the defect's structures."]}}